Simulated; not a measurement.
{"formula": "Ba4SrGaAl5", "space_group": "P-6m2", "property": "magnetic ground state among collinear orders", "method": {"name": "r²SCAN", "program": "dft", "known_error": "On metals with no moment on V to Ni or in an f shell in our tests, it told rightly whether a magnet has a net moment or is an antiferromagnet in 4 of 7, gave moments to 7 of 18 that have no magnetic order, and made weak magnets' moments several times too large. Its competing phases and elements may have used any of our builds. Put on one zero, their energies agreed within 0.13 meV per atom in nine of ten, but about one magnetic run in fifty ended in another state."}, "notes": ["The moments are spins alone, and a site's is that within a sphere whose radius is about 0.4 of its atom's shortest bond.", "A label such as Ba1 counts that element's sites, in the structure's order."], "caution": "Some of these results are doubtful; see the notes after them.", "structure": {"cell": {"a": 6.036, "c": 10.93}, "sites": [["Ba", "2g", 0, 0, 0.3199], ["Ba", "2h", "1/3", "2/3", 0.1978], ["Sr", "1e", "2/3", "1/3", 0], ["Ga", "1a", 0, 0, 0], ["Al", "2i", "2/3", "1/3", 0.3201], ["Al", "3k", 0.4888, 0.5112, 0.5]], "relaxed_in": "r²SCAN", "starting_structure": "a calculated one from the Open Quantum Materials Database"}, "values": {"magnetic_order": "antiferromagnetic", "kind_of_order_is_decided_in_this_method": true, "net_moment_μB_per_formula_unit": 0.0, "site_moments_μB": {"Ba1": [0.04, -0.04], "Ga": [0.25, -0.25]}, "list_of_orders": [{"order": "the ground state's order (spins opposed in 2/3 of the Ga–Ga pairs at 6.06 Å and all at 10.91 Å)", "energy_meV_per_magnetic_atom": -15.3}, {"order": "spins opposed in none of the Ga–Ga pairs at 6.06 Å and all at 10.91 Å", "energy_meV_per_magnetic_atom": -15.2}, {"order": "spins opposed in 2/3 of the Ga–Ga pairs at 6.06 Å and none at 10.91 Å", "energy_meV_per_magnetic_atom": -10.1}, {"order": "parallel spins", "energy_meV_per_magnetic_atom": -8.2}, {"order": "no moments", "energy_meV_per_magnetic_atom": 0}]}, "ground_state": {"method": "r²SCAN", "program": "dft", "energy_above_hull_meV_per_atom": 20}, "notes_on_the_results": {"notes": ["By their coarse meshes of k-points, the list's energies can be several meV off.", "Spins are opposed in 2/3 of the Ga–Ga pairs at 6.04 Å. The spins form alternating (101) layers, 4.7 Å apart. With its spins parallel, the net moment is 0.84 μB per formula unit, which counts the spin outside the spheres too. Only some starts reach its moments, and DFT often gives such a metal moments that the real one lacks, so this one's may not be real.", "This is the lowest state found from five collinear starts. The list's distances and energies, per Ga, are from rougher runs with fewer k-points, on the structure relaxed from parallel spins. With the two compared states relaxed and with the full k-points, this state lies 10.1 meV per Ga below parallel spins."]}}